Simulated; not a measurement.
{"formula": "CuU2Si2O10(OH)2·6H2O", "space_group": "P-1", "property": "band gap", "method": {"name": "HSE06, without phonons or spin–orbit coupling, but for the values that name the coupling", "program": "dft", "known_error": "In our tests on nine magnetic oxides of copper, HSE06's gap was always wider than the measured one, by 1.4 eV on average."}, "notes": ["Excitations within a partly filled d shell can absorb light far below this gap.", "That is with the moments along c, and is only an estimate, since a magnet's band edges may be other states in the two methods.", "Coordinates of k are in the reciprocal axes of the conventional cell.", "The remaining notes are on the crystal's structure and ground state.", "r²SCAN can choose the wrong magnetic order, or give one to a crystal that really has none."], "caution": "The crystal's structure or ground state is in some doubt; see the notes after the results.", "structure": {"cell": {"a": 6.641, "b": 7.055, "c": 9.293, "alpha": 69.67, "beta": 71.1, "gamma": 88.77}, "sites": [["Cu", "1a", 0, 0, 0], ["U", "2i", 0.3587, 0.2439, 0.5228], ["H", "2i", 0.0388, 0.7156, 0.8854], ["H", "2i", 0.12, 0.913, 0.2447], ["H", "2i", 0.2133, 0.7113, 0.9707], ["H", "2i", 0.1724, 0.3409, 0.2476], ["H", "2i", 0.3002, 0.8754, 0.1], ["H", "2i", 0.4061, 0.2065, 0.0233], ["H", "2i", 0.4728, 0.5983, 0.1279], ["Si", "2i", 0.141, 0.7374, 0.5511], ["O", "2i", 0.0011, 0.2126, 0.567], ["O", "2i", 0.0673, 0.7397, 0.9766], ["O", "2i", 0.022, 0.3271, 0.2588], ["O", "2i", 0.1988, 0.976, 0.1234], ["O", "2i", 0.3033, 0.566, 0.5275], ["O", "2i", 0.313, 0.9221, 0.516], ["O", "2i", 0.3011, 0.1435, 0.741], ["O", "2i", 0.4112, 0.35, 0.3029], ["O", "2i", 0.4552, 0.7141, 0.0392]], "relaxed_in": "r²SCAN", "starting_structure": "a calculated one from the Open Quantum Materials Database"}, "values": {"band_gap_eV": 4.14, "gap_type": "direct", "valence_top_at": "zone-boundary point k = (0.5, 0, 0)", "conduction_bottom_at": "zone-boundary point k = (0.5, 0, 0)", "least_direct_gap_eV": 4.14, "band_gap_with_spin_orbit_eV": 4.09, "sizes_of_the_largest_moments_within_atomic_spheres_μB": {"Cu": 0.79}}, "ground_state": {"method": "r²SCAN", "program": "dft", "energy_above_hull_meV_per_atom": 7, "band_gap_eV": 1.89, "band_gap_with_spin_orbit_eV": 1.85, "magnetic_order": "ferromagnetic", "kind_of_order_is_decided_in_this_method": false}, "notes_on_the_results": {"notes": ["Both edges belong to the minority spin.", "The conduction bands are as low at Γ, to within 0.01 eV.", "A uranyl group also absorbs light from about 2.5 eV (Skrodzki et al., 2018, Sci. Rep. 8, 11629), by an excitation within the group, which a band gap leaves out.", "The gap with spin–orbit coupling is HSE06's, less the 0.05 eV that the coupling takes from the gap in r²SCAN on this structure.", "The remaining notes are on the crystal's structure and ground state.", "The magnetic order is undecided, since the lowest states are too close to rank with confidence."]}, "run_times": {"this_property": ["HSE06 single point with band energies (37 atoms, 36 k-points, bands at 7 k-points, spin-polarised): 7.8 min on 32 vCPUs (Intel Xeon)."]}}